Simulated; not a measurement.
{"formula": "SrMg2InSi", "space_group": "I4mm", "property": "plasma frequency and Fermi velocity", "method": {"name": "r²SCAN", "program": "The DFT code and BoltzTraP2 26.3.1", "known_error": "In our tests on 28 metals, its plasma frequencies missed the measured ones by 13% in the median and were mostly too high, most of all in the magnets Fe and FeSn, at 1.7 and 2.6 times the measured."}, "notes": ["BoltzTraP2 interpolated the bands from 153 irreducible k-points. The sums over the Fermi surface are at 300 K, without spin–orbit coupling. The plasma frequency is Drude's, unscreened. All electrons are taken to have one mean free path λ, which isn't calculated. Correlations that make electrons heavier are left out."], "values": {"plasma_frequency_eV": 4.14, "rms_fermi_velocity_1e5_m_per_s": 8.44, "resistivity_times_mean_free_path_1e-16_ohm_m2": 24.8, "lowest_plasma_frequency_eV": 2.54, "highest_plasma_frequency_eV": 4.74, "resistivity_times_mean_free_path_along_best_axis_1e-16_ohm_m2": 19.2, "resistivity_times_mean_free_path_along_worst_axis_1e-16_ohm_m2": 60.1}, "structure": {"cell": {"a": 4.553, "c": 12.11}, "sites": [["Sr", "2a", 0, 0, 0], ["Mg", "4b", 0, 0.5, 0.2347], ["In", "2a", 0, 0, 0.3859], ["Si", "2a", 0, 0, 0.6054]], "relaxed_in": "r²SCAN", "starting_structure": "a calculated one from the Open Quantum Materials Database"}, "ground_state": {"method": "r²SCAN", "program": "dft", "energy_above_hull_meV_per_atom": 6, "magnetic_order": "none"}, "notes_on_the_results": {"notes": ["The plasma frequency is 4.74 eV in the ab plane and 2.54 along c, with a root mean square of 4.14. On their own k-mesh, these sums have 0.23 states per eV and atom at the Fermi level.", "The resistivity times λ is 19.2 × 10⁻¹⁶ Ω m² in the ab plane and 60.1 along c, with a harmonic mean of 24.8."]}, "run_times": {"this_property": ["r²SCAN single point with band energies, 3 runs (5 atoms, 400 k-points): from 14 s (bands at 65 k-points) to 29 s (bands at 320 k-points) on 4 vCPUs (AMD EPYC), summing to 63 s.", "BoltzTraP2, band interpolation and Boltzmann transport, 2 runs (5 atoms, 3 bands): 6 s (65 irreducible k-points) and 6 s (153 irreducible k-points) on 4 vCPUs (AMD EPYC).", "Together these used 5.0 vCPU-minutes."]}}